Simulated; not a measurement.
{"formula": "Sc2MgHf2", "space_group": "P-3m1", "property": "optical response and colour of a metal", "method": {"name": "r²SCAN", "program": "dft", "known_error": "In our tests on 21 metals, its reflectance near 633 nm missed the measured one by 4 percentage points in the median, but by 19 to 28 in copper, TiN and AuAl₂, and in an earlier test by 38 in VN."}, "notes": ["The spectrum is that of independent particles, without local fields or spin–orbit coupling. The free electrons' damping isn't calculated, but taken as 0.1 eV. The transitions between bands are smeared by 0.1 eV, and their lifetimes, which would smooth peaks and dips, are left out.", "A reflectance is a flat surface's at normal incidence, and the colour is that of its mirror reflection in daylight. They and ε are means over polarisations. The film is free-standing and has that mean ε, and the sunlight is AM1.5G. The sphere is far smaller than the wavelength, and a value for a range is a mean over photon energy. The dip is the lowest clear local minimum from 390 to 750 nm, and its place is only rough.", "These are the figures of the magnetic order that is given, and can change much with that order. The plasma energy and colour can be far off if the moments are false.", "The lowest plasmon is taken as the first energy at which ε₁ rises through zero with an ε₂ under 2, or under 5 if that zero is sharp. The strongest peak of energy loss can lie far higher. Over 8 eV ε₁ often grazes zero, so the plasmon can be many eV wide, and another zero could have counted. Its energy hasn't been tested against measurement."], "caution": "The crystal's structure or ground state is in some doubt; see the notes after the results.", "structure": {"cell": {"a": 3.233, "c": 12.959}, "sites": [["Sc", "2d", "1/3", "2/3", 0.2087], ["Mg", "1a", 0, 0, 0], ["Hf", "2d", "1/3", "2/3", 0.5949]], "relaxed_in": "r²SCAN", "starting_structure": "a calculated one from the Alexandria database"}, "values": {"unscreened_plasma_energy_of_free_electrons_eV": 2.52, "least_unscreened_plasma_energy_over_polarisations_eV": 0.76, "polarisation_of_plasmon_and_onset": "across c", "lowest_plasmon_eV": 14.57, "interband_onset_eV": null, "reflectance_percent": {"450 nm": 60, "550 nm": 54, "633 nm": 55, "650 nm": 54}, "permittivity_at_633_nm": {"ε1": -0.96, "ε2": 21}, "dip_in_reflectance": {"wavelength_nm": 670, "reflectance_percent": 53}, "interband_ε2": {"0.5 eV": 85, "0.75 eV": 48, "1 eV": 45, "1.25 eV": 31, "1.5 eV": 23, "2 eV": 20, "3 eV": 11, "5 eV": 5.8}, "plasmonic_quality_−ε1/ε2_at_633_nm": 0.05, "colour_CIELAB": {"L*": 79, "a*": 1, "b*": -5, "C*": 5}, "sunlight_absorbed_by_an_opaque_piece_percent": 40, "daylight_through_a_10_nm_film_percent": 23, "width_of_hyperbolic_range_eV": 0.0, "absorption_of_a_small_sphere_in_water_um2_per_um3": {"400 to 700 nm": 16, "700 to 1350 nm": 5.6}, "mean_interband_ε2_from_800_to_2500_nm": 44}, "ground_state": {"method": "r²SCAN", "program": "dft", "energy_above_hull_meV_per_atom": 32, "magnetic_order": "antiferromagnetic", "kind_of_order_is_decided_in_this_method": false}, "notes_on_the_results": {"notes": ["The free electrons' plasma energy is 2.52 eV (3.0 across c and 0.8 along c). The plasmon is given for light polarised across c, where the crystal conducts best. That polarisation's ε₁ first rises through zero at 1.77 eV, but with an ε₂ of 17 that is too damped to count as a plasmon. The lowest zero that is sharp, or has little loss, is the plasmon at 14.57 eV.", "For light polarised across c, the ε₂ of the transitions between bands is already over 1 at 0.3 eV, the lowest energy that is looked at, so no onset is given. A clear window, in which it stays under 1 just above the plasmon, is looked for only where the plasmon lies under 5 eV.", "At 633 nm, by axis, ε is 1.1 + 18i across c and −5.1 + 26i along c. Depending on the polarisation, it reflects 51% across c and 62% along c, a contrast of 11 points.", "The absorption of a small sphere of it in water has no strong, clear peak between 0.5 and 5 eV, but rises to 89 μm² per μm³ by 5 eV. The sphere's plasmon needs ε₁ near −3.5 and a small ε₂.", "From 0.3 eV, the lowest energy that is looked at, to 1.15 eV, ε₁ is negative for one polarisation and positive for another, and that is the widest of several such stretches. But to count as hyperbolic it has to be larger in size than ε₂ in both, and no such range is 0.05 eV wide. Within that stretch it comes nearest at 0.30 eV, where ε is −36 + 124i across c and 104 + 56i along c.", "The remaining notes are on the crystal's structure and ground state.", "The magnetic order is undecided, since the lowest states are too close to rank with confidence. DFT often gives a metal weak moments that the real one lacks, so this one's may not be real."]}, "run_times": {"this_property": ["r²SCAN single point with independent-particle optics (5 atoms, 900 k-points, 97 bands, k·p interpolation between the k-points, spin-polarised): 3.3 min on 4 vCPUs (AMD EPYC)."]}}